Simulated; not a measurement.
{"material": "P4/mmm TiAlN₂(110) [rock salt (100)] on P4/mcc TaTe₄(100)", "family": "joints between two conductors", "design": {"substrate": "TaTe4", "film": "TiAlN2", "fit": 1}, "method": "One abrupt interface between two stoichiometric slabs in vacuum, at 0 K, with the film strained to the substrate. Indices are on the axes of each space group's standard setting. Each crystal was relaxed beforehand in r²SCAN+rVV10 in VASP. The learned potential PET-MAD ranked its faces and endings, and with D3 chose the arrangement, and but for magnetic metals and some other magnets set the film's thinning and inner displacements and each slab's far face, which DFT holds as they are. r²SCAN+rVV10 in our DFT code (PAW, 480 eV, dipole correction) relaxed up to 6 Å on each side of the interface, and the same atoms of each slab alone, for up to three pairs of endings. The values are those of the pair with the highest work of separation less the cost of its two cuts, which is the potential's less what the bare slabs gain in DFT.", "check_against_measurements": {"summary": "The works were compared with published values for 30 pairs. The 6 pairs of solid elements, whose values rest on estimated surface energies, were 0.27 J/m² off (root mean square), but the 24 of a metal on a carbide, nitride or boride, mostly measured as liquid drops and then raised by 28% (the median by which the solid metals' calculated surface energies exceed their liquids' measured surface tensions), were 1.3 J/m² too high on average, and their differences hardly beat predicting none (1.15 against 1.26 J/m²). The work functions of 41 faces, nearly all of elements, were 0.31 eV off, and 0.11 eV too low on average. Works between other compounds, and the distance, are unchecked. About a fifth of the library was added after this comparison: most of its magnets, ordered alloys and semimetals, every crystal of over 24 atoms, and those with Pr, Nd or a noble gas.", "properties": {"work of separation": {"bar": "missed, with an error in a change of 1.18 J/m², against a bar of 0.45 and 1.44 for predicting no change", "least_change_taken_as_resolved": "1.45 J/m²"}, "contact potential": {"bar": "missed, with an error in a change of 0.41 eV, against a bar of 0.30 and 0.82 for predicting no change", "least_change_taken_as_resolved": "0.45 eV"}}}, "warnings": ["TiAlN₂ is a small ordered cell, which stands for a crystal whose mixed atoms are usually disordered.", "Nothing tests how far the two crystals would react in time, or whether this interface could be grown. Other faces, endings or oxygen contents can give very different values."], "substrate": {"formula": "TaTe4", "space_group": "P4/mcc", "lattice_lengths_A": [6.552, 6.552, 6.866], "face": "(100)", "cells_in_the_ending": 1, "outer_planes_before_relaxing": "Te₂, Te₂ at 1.2 Å, Ta₂ at 2.1 Å", "on_the_relaxed_bare_face": "each element's outermost atom lies at a depth of 0.0 Å for Te and 2.2 Å for Ta", "bare_work_function_eV": 4.86}, "film": {"formula": "TiAlN2", "space_group": "P4/mmm", "lattice_lengths_A": [2.923, 2.923, 4.207], "face": "(110)", "cells_in_the_ending": 1, "outer_planes_before_relaxing": "TiAlN₂, TiAlN₂ at 2.1 Å", "on_the_relaxed_bare_face": "each element's outermost atom lies at a depth of 0.0 Å for N, 0.2 Å for Ti and 0.2 Å for Al", "note": "The lattice lengths are the unstrained crystal's, and the bare levels the strained film's.", "bare_work_function_eV": 2.6}, "fit": "5 cells of TiAlN₂(110) on 2 of TaTe₄(100), with [1-1-2] along [011], in 90.0 Å² and 160 atoms; the film is strained by +3.5% and +0.0% in the plane and −0.7% along its normal", "values": {"work_of_separation_J_per_m2": 0.96, "shortest_distance_across_A": 2.69, "contact_potential_eV": -2.26}, "standard_errors": {}, "definitions": {"work_of_separation_J_per_m2": "The energy to part the interface into two relaxed slabs, with the film still strained.", "shortest_distance_across_A": "The shortest distance between an atom of the substrate and one of the film.", "contact_potential_eV": "The film's work function less the substrate's, on the bare faces that join."}, "search": ["the learned potential PET-MAD, with D3's dispersion, relaxed 32 placings, and has a work of separation of 0.94 J/m² for this one", "TaTe₄ ends, before relaxing and in one cell of its face, in Te₂, Te₂ at 1.2 Å, Ta₂ at 2.1 Å", "TiAlN₂ ends, before relaxing and in one cell of its face, in TiAlN₂, TiAlN₂ at 2.1 Å", "TiAlN₂'s indices are on its ordered cell's axes, and its (110) is the (100) face of its parent rock salt"], "other_endings": [], "bonding": "shortest distance across 2.69 Å (Al–Te, the film's atom first); contacts within 1.17 times their covalent radii and 0.7 Å of both atoms' shortest: Al–Te 2.2 per nm² at 2.69–2.70 Å, Ti–Te 2.2 per nm² at 2.83–2.87 Å", "structure": {"cell_A": [[6.552, 6.866, 0.0], [-6.552, 6.866, 0.0], [0.0, 0.0, 38.4]], "symbols": "Te Te Te Te Ta Ta Te Te Te Te Te Te Te Te Ta Ta Te Te Te Te Te Te Te Te Ta Ta Te Te Te Te Te Te Te Te Ta Ta Te Te Te Te Al Ti N N Al Ti N N Al Ti N N Al Ti N N Al Ti N N Al Ti N N Al Ti N N Al Ti N N Al Ti N N Al Ti N N Al Ti N N Al Ti N N Al Ti N N Al Ti N N Al Ti N N Al Ti N N Al Ti N N Al Ti N N Al Ti N N Al Ti N N Al Ti N N Al Ti N N Al Ti N N Al Ti N N Al Ti N N Al Ti N N Al Ti N N Al Ti N N Al Ti N N Al Ti N N", "substrate_atoms": 40, "positions_from_the_learned_potential_A": [[-0.63, 6.87, 7.3], [0.63, 3.44, 7.3], [-4.47, 6.87, 8.41], [-2.09, 10.3, 8.4], [-0.0, 5.16, 9.5], [-0.0, 1.72, 9.5], [-2.15, 6.87, 10.38], [2.15, 3.44, 10.37], [-5.53, 6.87, 11.6], [-1.03, 10.3, 11.6], [-0.94, 6.86, 13.73], [0.94, 3.42, 13.73], [-4.37, 6.84, 14.95], [-2.18, 10.31, 14.95], [0.01, 5.14, 15.86], [0.01, 1.7, 15.85], [-2.12, 6.84, 16.91], [2.13, 3.44, 16.91], [-5.72, 6.93, 18.02], [-0.83, 10.22, 18.02], [5.92, 6.87, 7.3], [0.63, 10.3, 7.3], [2.08, 6.87, 8.41], [-2.09, 3.44, 8.4], [-0.0, 12.02, 9.5], [-0.0, 8.59, 9.5], [4.4, 6.87, 10.38], [2.15, 10.31, 10.37], [1.02, 6.87, 11.6], [-1.03, 3.44, 11.6], [5.61, 6.84, 13.74], [0.94, 10.31, 13.74], [2.2, 6.85, 14.94], [-2.19, 3.43, 14.95], [0.01, 12.01, 15.9], [0.0, 8.58, 15.85], [4.43, 6.85, 16.93], [2.13, 10.3, 16.94], [0.78, 6.9, 17.98], [-0.77, 3.39, 17.98], [0.0, 5.13, 30.89], [1.31, 2.39, 30.9], [-0.66, 3.07, 31.1], [1.96, 4.44, 30.92], [1.97, 4.44, 28.92], [-0.66, 3.07, 28.91], [1.31, 2.38, 28.96], [-0.0, 5.13, 28.9], [0.0, 5.13, 26.89], [1.31, 2.38, 26.91], [-0.65, 3.07, 26.89], [1.97, 4.44, 26.9], [1.97, 4.44, 24.87], [-0.66, 3.07, 24.86], [1.31, 2.38, 24.87], [-0.0, 5.13, 24.87], [-0.0, 5.13, 22.85], [1.28, 2.38, 22.83], [-0.66, 3.07, 22.81], [1.96, 4.44, 22.87], [1.98, 4.42, 20.85], [-0.65, 3.1, 20.79], [1.34, 2.4, 20.73], [-0.01, 5.13, 20.9], [5.24, 7.88, 30.89], [0.0, 12.0, 30.9], [4.59, 5.81, 31.1], [-5.9, 7.19, 30.92], [-5.9, 7.19, 28.92], [4.59, 5.82, 28.91], [-0.0, 11.99, 28.96], [5.24, 7.88, 28.9], [5.24, 7.88, 26.89], [0.0, 12.0, 26.91], [4.59, 5.82, 26.89], [-5.9, 7.19, 26.9], [-5.9, 7.19, 24.87], [4.59, 5.82, 24.86], [-0.0, 12.0, 24.87], [5.24, 7.88, 24.87], [5.25, 7.88, 22.82], [-0.0, 12.0, 22.84], [4.58, 5.81, 22.8], [-5.9, 7.19, 22.84], [-5.93, 7.18, 20.72], [4.57, 5.81, 20.84], [-0.0, 12.0, 20.76], [5.2, 7.89, 20.87], [-2.62, 10.63, 30.89], [-1.31, 7.88, 30.9], [-3.28, 8.56, 31.1], [-0.66, 9.94, 30.92], [-0.65, 9.94, 28.92], [-3.28, 8.56, 28.91], [-1.31, 7.88, 28.96], [-2.62, 10.62, 28.9], [-2.62, 10.62, 26.89], [-1.31, 7.88, 26.91], [-3.28, 8.56, 26.89], [-0.65, 9.94, 26.9], [-0.65, 9.93, 24.87], [-3.28, 8.56, 24.86], [-1.31, 7.88, 24.87], [-2.62, 10.62, 24.87], [-2.61, 10.61, 22.83], [-1.29, 7.88, 22.83], [-3.28, 8.56, 22.8], [-0.65, 9.93, 22.84], [-0.62, 9.94, 20.72], [-3.28, 8.56, 20.85], [-1.34, 7.86, 20.73], [-2.64, 10.63, 20.88], [-3.93, 6.51, 30.89], [-2.62, 3.76, 30.9], [1.96, 11.3, 31.1], [-1.97, 5.82, 30.92], [-1.96, 5.82, 28.92], [1.96, 11.31, 28.91], [-2.62, 3.76, 28.96], [-3.93, 6.5, 28.9], [-3.93, 6.5, 26.89], [-2.62, 3.76, 26.91], [1.97, 11.31, 26.89], [-1.96, 5.82, 26.9], [-1.97, 5.82, 24.87], [1.96, 11.31, 24.86], [-2.62, 3.76, 24.87], [-3.93, 6.51, 24.87], [-3.94, 6.51, 22.83], [-2.6, 3.76, 22.85], [1.97, 11.31, 22.8], [-1.96, 5.82, 22.87], [-1.97, 5.84, 20.85], [1.98, 11.31, 20.84], [-2.64, 3.78, 20.73], [-3.91, 6.49, 20.88], [1.31, 9.25, 30.89], [2.62, 6.5, 30.9], [0.65, 7.18, 31.1], [3.27, 8.56, 30.92], [3.28, 8.56, 28.92], [0.65, 7.19, 28.91], [2.62, 6.5, 28.96], [1.31, 9.25, 28.9], [1.31, 9.25, 26.89], [2.62, 6.5, 26.91], [0.66, 7.19, 26.89], [3.28, 8.56, 26.9], [3.28, 8.56, 24.87], [0.66, 7.19, 24.86], [2.62, 6.5, 24.87], [1.31, 9.25, 24.87], [1.3, 9.25, 22.82], [2.6, 6.51, 22.84], [0.66, 7.19, 22.81], [3.27, 8.56, 22.87], [3.28, 8.58, 20.86], [0.65, 7.16, 20.79], [2.63, 6.46, 20.73], [1.34, 9.24, 20.87]], "relaxed_positions_A": [[-0.63, 6.87, 7.3], [0.63, 3.44, 7.3], [-4.47, 6.87, 8.41], [-2.09, 10.3, 8.4], [-0.0, 5.16, 9.5], [-0.0, 1.72, 9.5], [-2.15, 6.87, 10.38], [2.15, 3.44, 10.37], [-5.53, 6.87, 11.6], [-1.03, 10.3, 11.6], [-0.85, 6.87, 13.85], [0.93, 3.36, 13.77], [-4.37, 6.84, 14.96], [-2.17, 10.37, 14.98], [0.01, 4.94, 15.92], [0.02, 1.6, 15.93], [-2.03, 6.86, 16.87], [2.16, 3.39, 16.92], [-5.6, 6.91, 18.09], [-0.88, 10.3, 18.1], [5.92, 6.87, 7.3], [0.63, 10.3, 7.3], [2.08, 6.87, 8.41], [-2.09, 3.44, 8.4], [-0.0, 12.02, 9.5], [-0.0, 8.59, 9.5], [4.4, 6.87, 10.38], [2.15, 10.31, 10.37], [1.02, 6.87, 11.6], [-1.03, 3.44, 11.6], [5.6, 6.84, 13.78], [0.94, 10.38, 13.77], [2.09, 6.87, 15.02], [-2.16, 3.37, 14.98], [0.01, 12.1, 15.97], [0.01, 8.8, 15.92], [4.38, 6.86, 16.93], [2.17, 10.35, 16.94], [0.72, 6.9, 18.01], [-0.77, 3.33, 18.07], [-0.0, 5.14, 31.02], [1.31, 2.39, 31.03], [-0.66, 3.07, 31.23], [1.96, 4.45, 31.04], [1.96, 4.45, 29.05], [-0.66, 3.08, 29.04], [1.31, 2.39, 29.09], [-0.0, 5.14, 29.03], [-0.0, 5.14, 27.01], [1.31, 2.39, 27.04], [-0.66, 3.07, 27.02], [1.96, 4.45, 27.02], [1.97, 4.45, 24.98], [-0.65, 3.07, 24.95], [1.32, 2.39, 24.99], [-0.0, 5.14, 24.99], [-0.0, 5.14, 22.95], [1.27, 2.38, 22.9], [-0.66, 3.07, 22.92], [1.95, 4.45, 22.98], [1.97, 4.43, 20.96], [-0.64, 3.1, 20.88], [1.34, 2.42, 20.82], [-0.0, 5.14, 21.01], [5.24, 7.88, 31.02], [-0.0, 12.0, 31.03], [4.58, 5.82, 31.23], [-5.9, 7.19, 31.04], [-5.9, 7.19, 29.05], [4.58, 5.82, 29.04], [-0.0, 12.0, 29.09], [5.24, 7.88, 29.03], [5.24, 7.88, 27.01], [-0.0, 12.0, 27.04], [4.58, 5.82, 27.02], [-5.9, 7.2, 27.02], [-5.9, 7.2, 24.98], [4.6, 5.82, 24.95], [-0.0, 12.0, 24.99], [5.24, 7.88, 24.99], [5.25, 7.88, 22.92], [-0.0, 12.0, 22.91], [4.57, 5.82, 22.91], [-5.91, 7.2, 22.96], [-5.95, 7.17, 20.75], [4.57, 5.81, 20.95], [-0.0, 12.01, 20.85], [5.2, 7.89, 20.98], [-2.62, 10.63, 31.02], [-1.31, 7.88, 31.03], [-3.28, 8.56, 31.23], [-0.66, 9.94, 31.04], [-0.66, 9.94, 29.05], [-3.28, 8.57, 29.04], [-1.31, 7.88, 29.09], [-2.62, 10.63, 29.03], [-2.62, 10.63, 27.01], [-1.31, 7.88, 27.04], [-3.28, 8.57, 27.02], [-0.66, 9.94, 27.02], [-0.66, 9.94, 24.98], [-3.28, 8.57, 24.95], [-1.32, 7.88, 24.99], [-2.62, 10.63, 24.98], [-2.61, 10.61, 22.93], [-1.27, 7.89, 22.9], [-3.28, 8.57, 22.91], [-0.65, 9.94, 22.96], [-0.62, 9.96, 20.76], [-3.28, 8.57, 20.95], [-1.34, 7.86, 20.82], [-2.64, 10.64, 20.99], [-3.93, 6.51, 31.02], [-2.62, 3.76, 31.03], [1.96, 11.31, 31.23], [-1.97, 5.82, 31.04], [-1.97, 5.82, 29.05], [1.96, 11.31, 29.04], [-2.62, 3.76, 29.09], [-3.93, 6.51, 29.03], [-3.93, 6.51, 27.01], [-2.62, 3.76, 27.04], [1.96, 11.31, 27.02], [-1.97, 5.82, 27.02], [-1.97, 5.82, 24.98], [1.95, 11.32, 24.95], [-2.63, 3.76, 24.99], [-3.94, 6.51, 24.98], [-3.95, 6.53, 22.93], [-2.6, 3.76, 22.92], [1.97, 11.31, 22.91], [-1.96, 5.82, 22.98], [-1.98, 5.84, 20.96], [1.98, 11.33, 20.95], [-2.63, 3.8, 20.83], [-3.91, 6.5, 20.99], [1.31, 9.26, 31.02], [2.62, 6.51, 31.03], [0.65, 7.19, 31.23], [3.27, 8.57, 31.04], [3.27, 8.57, 29.05], [0.65, 7.19, 29.04], [2.62, 6.51, 29.09], [1.31, 9.25, 29.03], [1.31, 9.26, 27.01], [2.62, 6.51, 27.04], [0.65, 7.19, 27.02], [3.27, 8.57, 27.02], [3.27, 8.57, 24.98], [0.65, 7.2, 24.95], [2.62, 6.5, 24.99], [1.31, 9.25, 24.99], [1.3, 9.26, 22.92], [2.59, 6.51, 22.92], [0.66, 7.2, 22.91], [3.27, 8.57, 22.97], [3.28, 8.57, 20.95], [0.64, 7.17, 20.87], [2.63, 6.47, 20.82], [1.35, 9.24, 20.97]], "largest_force_eV_per_A": 0.061}, "run_times": ["structure search with the learned potential PET-MAD and D3 (160 atoms): 241 s on 16 vCPUs (AMD EPYC).", "r²SCAN+rVV10 relaxation of a slab in our DFT code, 3 runs (40 to 160 atoms): 43 to 763 s each on 16 vCPUs (AMD EPYC, Intel Xeon).", "r²SCAN+rVV10 single point of a slab in our DFT code, 3 runs (40 to 160 atoms): 52 to 247 s each on 16 vCPUs (AMD EPYC, Intel Xeon)."]}